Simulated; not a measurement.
{"formula": "TbNiGe2", "space_group": "Cmcm", "property": "electron–phonon coupling and superconductivity", "method": {"name": "Harmonic phonons and their coupling to the electrons by linear response in r²SCAN, without spin–orbit coupling, and then the isotropic Eliashberg equations, with an assumed μ* of 0.13, the conventional value (arXiv:cond-mat/9604124), which we take at the phonons' root mean square energy", "program": "our DFT code", "known_error": "In our tests on 39 superconductors it gave 0.3 to 5.5 times the measured transition temperature, and typically 1.3 times, on 20 its λ was typically 1.5 times the value inferred from experiment, and a few metals that hardly superconduct, or don't, got transitions of up to 12 K, but no crystal in those tests has 4f moments."}, "notes": ["The mesh of phonons stands for a supercell 12 Å wide. The electrons' smearing of 0.4 eV, with which the phonons were calculated, can hide a weak charge-density wave. For the sums over the Fermi surface, the phonons and their coupling were interpolated onto a much denser mesh.", "The 4f moments of Tb, which would break the pairs and could remove any transition, are left out.", "In our test, V and two compounds of Ni got three to five times their measured transitions, and other crystals that are rich in V, Cr or Ni may too.", "Our own script gets the gap at 0 K, which is Δ and not 2Δ, from the isotropic transition by Mitrović's fit, the coherence length from that gap, and the penetration depth from λ and the plasma energy, as means over directions for a crystal without defects.", "The remaining notes are on the crystal's structure and ground state.", "Tb is calculated as trivalent, with its 4f electrons held in the core, so their moment and levels are left out. Its PAW file is pslibrary's, regenerated with an added f projector that was set by agreement with VASP."], "caution": "Some of these results are doubtful; see the notes after them.", "values": {"electron_phonon_coupling_lambda": 0.46, "lambda_by_the_element_that_moves": {"Tb": 0.15, "Ni": 0.08, "Ge": 0.23}, "three_lowest_branches_share_of_lambda_percent": 21, "most_strongly_coupled_share_of_the_zone_that_gives_half_of_lambda_percent": 37, "superconducting_temperature_without_4f_moments_K": 0.68, "superconducting_temperature_at_other_mu_star_without_4f_moments_K": {"0.10": 1.3, "0.16": 0.31}, "superconducting_temperature_anisotropic_without_4f_moments_K": 0.9, "superconducting_temperature_by_mcmillans_formula_without_4f_moments_K": 0.78, "superconducting_temperature_by_allen_and_dynes_formula_without_4f_moments_K": 0.79, "superconducting_gap_without_4f_moments_meV": 0.1, "london_penetration_depth_without_4f_moments_nm": 52, "coherence_length_without_4f_moments_nm": 830, "sommerfeld_coefficient_with_phonon_enhancement_mJ_per_K2_per_mol_of_formula_units": 5.6, "states_of_both_spins_at_fermi_level_per_eV_per_atom": 0.4, "plasma_energy_eV": 4.6, "root_mean_square_fermi_speed_1e6_m_per_s": 0.6, "coupling_weighted_logarithmic_mean_phonon_energy_meV": 14, "coupling_weighted_root_mean_square_phonon_energy_meV": 17, "lambda_times_mean_square_phonon_energy_meV2": 130, "phonon_energy_below_which_half_of_lambda_lies_meV": 13, "highest_phonon_energy_meV": 36}, "structure": {"cell": {"a": 4.098, "b": 16.622, "c": 4.131}, "sites": [["Tb", "4c", 0, 0.1084, 0.25], ["Ni", "4c", 0, 0.3207, 0.25], ["Ge", "4c", 0, 0.4582, 0.25], ["Ge", "4c", 0, 0.7491, 0.25]], "relaxed_in": "r²SCAN", "starting_structure": "a measured one from the Crystallography Open Database"}, "ground_state": {"method": "r²SCAN", "program": "our DFT code", "energy_above_hull_meV_per_atom": 0, "magnetic_order_without_4f_moments": "none"}, "notes_on_the_results": {"notes": ["The anisotropic transition temperature is from equations that let the gap vary over the Fermi surface, and follow the density of states away from the Fermi level. At a quarter of that temperature, the middle 90% of the states at the Fermi level have gaps of 0.052 to 0.169 meV, a spread of 92% of their mean. With a transition under 1 K, that spread is unsure, and isn't among the values.", "With an eighth of the points on the mesh for the Fermi surface, λ comes out 3% lower, and the transition within 0.1 K. The full mesh's density of states is within 3% of the converged one. The phonons' own mesh wasn't refined. The phonons were calculated directly at none of the wavevectors that would double the primitive cell, so an instability there could be missed.", "The remaining notes are on the crystal's structure and ground state.", "Learned potentials relaxed some other structures of this formula and put them higher, and DFT didn't calculate them, so one may still be lower."]}, "run_times": {"this_property": ["Our DFT code, r²SCAN single point, 2 runs (8 atoms): 10 s (72 k-points) and 31 s (576 k-points) on 4 vCPUs (Intel Xeon).", "Our DFT code, r²SCAN relaxation (8 atoms, 270 k-points, 4 steps): 13 s on 16 vCPUs (Intel Xeon).", "Our DFT code, r²SCAN DFPT electron–phonon coupling with its ground state, Boltzmann resistivity and Eliashberg equations (8 atoms, 405 k-points, 15-point q-mesh, 7,680-point fine k- and q-mesh): 25 min on 60 vCPUs (Intel Xeon).", "Together these used 25 vCPU-hours."]}}